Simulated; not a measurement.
{"formula": "Na3As", "space_group": "P6_3/mmc", "property": "Seebeck coefficient against doping and temperature", "of": {"carriers": "electrons"}, "method": {"name": "Boltzmann equation at a constant relaxation time, on r²SCAN's bands with spin–orbit coupling", "program": "The DFT code and BoltzTraP2 26.3.1", "known_error": "In our tests on 18 doped crystals with gaps under 1 eV in r²SCAN, it missed 76 measured coefficients by 24 μV/K in the median, and nine in ten by under 100. Our checks add no k-points between the lines that a note describes, so a value can occasionally be off by several times what they show, above all where many bands cross near an edge, as in a supercell."}, "notes": ["Each mass is that of one parabolic band with as many electrons and the same conductivity or Seebeck coefficient. Those are of the electrons alone, and count the undoped crystal's own among them.", "The values without an axis are for grains of all orientations side by side.", "While one sign of carrier conducts, the coefficient depends on how the relaxation time changes with energy, and not on its length. The second set of values has scattering in proportion to the density of states, which in doped crystals missed measurements by more, nearly always falling short, and sometimes had the wrong sign.", "The highest power factor is sought among the dopings of 10¹⁷ to 10²¹ per cm³ that give the coefficient the carriers' own sign, and leave the Fermi level within 0.5 eV of the gap.", "Doping only moves the Fermi level in the static crystal's bands, which is crude at 10²¹ per cm³. Phonon drag and polarons are left out, and whether the crystal can be so doped or so heated isn't calculated."], "caution": "Some of these results are doubtful; see the notes after them.", "structure": {"cell": {"a": 5.04, "c": 8.976}, "sites": [["Na", "2b", 0, 0, 0.25], ["Na", "4f", "1/3", "2/3", 0.5808], ["As", "2c", "1/3", "2/3", 0.25]], "relaxed_in": "r²SCAN", "starting_structure": "a calculated one from the Materials Project"}, "values": {"net_doping_per_cm3": [1e+18, 1e+19, 1e+20, 1e+21], "seebeck_coefficient_microvolt_per_K": {"300 K": [-209, -72, -22, null], "600 K": [-301, -133, -44, null], "900 K": [-292, -180, -66, null]}, "seebeck_coefficient_with_scattering_by_density_of_states_microvolt_per_K": {"300 K": [-157, -35, -2, null], "600 K": [-239, -77, -5, null], "900 K": [-252, -114, -12, null]}, "seebeck_coefficient_by_axis_microvolt_per_K": {"a": {"300 K": [-208, -71, -21, null], "600 K": [-299, -131, -42, null], "900 K": [-280, -178, -63, null]}, "c": {"300 K": [-211, -73, -24, null], "600 K": [-304, -136, -48, null], "900 K": [-315, -185, -72, null]}}, "conductivity_over_relaxation_time_1e18_per_ohm_m_s": {"300 K": [0.24, 2.1, 13, null], "600 K": [0.22, 1.9, 12, null], "900 K": [0.32, 1.8, 12, null]}, "conductivity_over_relaxation_time_by_axis_1e18_per_ohm_m_s": {"a": {"300 K": [0.25, 2.0, 12, null], "600 K": [0.22, 1.9, 12, null], "900 K": [0.32, 1.8, 11, null]}, "c": {"300 K": [0.24, 2.1, 14, null], "600 K": [0.22, 2.0, 14, null], "900 K": [0.33, 1.9, 13, null]}}, "undoped_seebeck_coefficient_microvolt_per_K": {"300 K": -884, "600 K": -441, "900 K": -288}, "undoped_seebeck_coefficient_with_scattering_by_density_of_states_microvolt_per_K": {"300 K": -994, "600 K": -466, "900 K": -289}, "undoped_seebeck_coefficient_by_axis_microvolt_per_K": {"a": {"300 K": -828, "600 K": -412, "900 K": -264}, "c": {"300 K": -1007, "600 K": -502, "900 K": -337}}, "undoped_conductivity_over_relaxation_time_1e18_per_ohm_m_s": {"300 K": 1.3e-05, "600 K": 0.016, "900 K": 0.21}, "undoped_conductivity_over_relaxation_time_by_axis_1e18_per_ohm_m_s": {"a": {"300 K": 1.4e-05, "600 K": 0.016, "900 K": 0.21}, "c": {"300 K": 1.2e-05, "600 K": 0.015, "900 K": 0.21}}, "undoped_carriers_of_each_sign_per_cm3": {"300 K": 49000000000000.0, "600 K": 6.7e+16, "900 K": 1e+18}, "fermi_level_above_the_conduction_band_bottom_eV": {"300 K": [0.01, 0.14, 0.49, null], "600 K": [-0.04, 0.12, 0.48, null], "900 K": [-0.09, 0.09, 0.47, null]}, "conductivity_mass_in_electron_masses": {"300 K": [0.12, 0.14, 0.22, null], "600 K": [0.13, 0.15, 0.23, null], "900 K": [0.15, 0.16, 0.23, null]}, "seebeck_mass_in_electron_masses": {"300 K": [0.1, 0.11, 0.16, null], "600 K": [0.11, 0.12, 0.16, null], "900 K": [0.12, 0.13, 0.16, null]}, "highest_power_factor_over_relaxation_time_1e10_W_per_m_K2_s": {"300 K": 1.2, "600 K": 3.4, "900 K": 6.2}, "doping_at_that_power_factor_per_cm3": {"300 K": 3e+18, "600 K": 1e+19, "900 K": 2e+19}, "seebeck_coefficient_at_that_power_factor_microvolt_per_K": {"300 K": -136, "600 K": -130, "900 K": -130}, "gap_of_these_bands_eV": 0.61}, "ground_state": {"method": "r²SCAN", "program": "dft", "energy_above_hull_meV_per_atom": 0, "magnetic_order": "none"}, "notes_on_the_results": {"notes": ["The undoped crystal's own electrons and holes change the coefficient by 10 μV/K or more up to 10¹⁸ per cm³ at 900 K, and the second set's often at heavier doping and lower temperature too. Those values hang on the gap, and on giving electrons and holes the same relaxation time. r²SCAN usually makes a gap too narrow. HSE06 gives these bands a gap of 0.66 eV.", "The bands have a gap of 0.61 eV, against a gap of 0.68 eV without spin–orbit coupling.", "Within 0.3 eV of their bottom, the conduction bands have minima at Γ (one valley).", "The sums count the calculated bands' states within 1.2 eV of the band edges, with BoltzTraP2's limit on the Fermi function's argument (fd._FD_XMAX) set to 60. For the second set, our script finds the mean squared velocity at each energy in bins of 0.005 meV, on up to eight randomly shifted k-meshes.", "BoltzTraP2 interpolated the bands from 132 k-points that symmetry leaves distinct, and misses further points near the edges by about 1 meV. The crystal's lattice planes lie up to 9.0 Å apart, so each k-point near a band edge was put on a line of 20 across the zone, at right angles to those planes. As a check, the sums were repeated with lines of half as many, and with a Fourier series that is smoother from one line to the next, each time with other random shifts. That changes the given tables of Seebeck coefficients and conductivities by 2% or less, with a coefficient's size taken as at least 86 μV/K and at most 500.", "The undoped values hang on the gap, and the coefficient above all on the assumption that electrons and holes have the same relaxation time. At 300 and 600 K they hold only for a perfect crystal, since a real one's defects can outnumber so few carriers.", "A null Seebeck coefficient at one doping is where the Fermi level would lie over 0.5 eV beyond the gap, which wasn't calculated.", "The remaining notes are on the crystal's structure and ground state.", "At its size, the gap in r²SCAN is typically 20 to 40% too narrow, by our tests, and can be under half the real one."]}, "run_times": {"this_property": ["r²SCAN+SOC single point with band energies, 2 runs (8 atoms, 144 k-points): 9 s (bands at 29 k-points) and 10 s (bands at 30 k-points) on 16 vCPUs (AMD EPYC).", "r²SCAN+SOC single point with band energies (8 atoms, 144 k-points, bands at 6 k-points): 15 s on 4 vCPUs (AMD EPYC).", "r²SCAN+SOC single point with band energies (8 atoms, 144 k-points, bands at 93 k-points): 86 s on 4 vCPUs (Intel Xeon).", "BoltzTraP2, band interpolation and Boltzmann transport, 3 runs (8 atoms, 6 bands): from 11 s (82 irreducible k-points) to 13 s (132 irreducible k-points) on 4 vCPUs (AMD EPYC), summing to 36 s.", "BoltzTraP2, band interpolation and search for valleys (8 atoms, 6 bands, 45 irreducible k-points): 3 s on 4 vCPUs (Intel Xeon).", "Together these used 14 vCPU-minutes."]}}